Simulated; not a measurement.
{"formula": "ZnAl2GeN4", "space_group": "I-42m", "property": "point defect", "of": {"defect": "Ge on Al's site"}, "method": {"name": "r²SCAN supercell at one k-point, searched from several starting structures in PBEsol, relaxed in VASP, given its energies by single points in our DFT code, corrected for its size, and set against HSE06's band edges", "program": "VASP 6.6.1 for the supercells' structures, with our DFT code for their energies, our DFT code for the band edges and the permittivity, and pydefect 0.10.1 for the correction", "known_error": "This sort of defect wasn't checked systematically, but donors' levels deeper than 0.1 eV were 0.4 eV from measured ones on average, and anion vacancies' 0.6 eV; formation energies were 0.5 eV off for Schottky and Frenkel pairs, nearly all in halides, and a like calculation of neutral oxygen vacancies was 0.8 eV off. All those tests but the oxygen vacancies' had VASP's energies for the supercells, and not our DFT code's. The cells weren't relaxed again in our DFT code, which would usually change the energies only slightly."}, "notes": ["Charges from +1 to −1 were calculated, in a supercell of 80 atoms whose images lie 9.8 Å apart. There, at one mean-value k-point, away from Γ, VASP relaxed ten defect structures with PBEsol, and then, with r²SCAN, the best at each charge that the defect held. A relaxation stops, often at its first step in the second functional, once it is predicted to gain under 4 meV more in the first or 8 meV in the second, and that gain is counted. One that runs out of steps may have up to 50 meV left. The size correction (after Kumagai and Oba) uses a static permittivity of 8.8 to 9.0 by axis.", "The remaining notes are on the crystal's structure and ground state.", "The gap in r²SCAN is typically 20 to 30% too narrow, by our tests."], "caution": "Some of these results are doubtful; see the notes after them.", "values": {"host_band_gap_eV": 4.23, "stable_charges": [1, 0], "transition_levels": [{"charges": "+1/0", "above_valence_band_eV": 4.18, "below_conduction_band_eV": 0.05, "kind": "shallow donor"}], "formation_energy_with_fermi_level_at_valence_band_top_eV": {"+1": -2.1, "0": 2.08}, "formation_energy_with_fermi_level_in_mid_gap_eV": 0.01, "growth_for_these_energies": {"chemical_potentials_from_elements_at_0_K_eV": {"Ge": 0.0, "Al": -2.59}, "in_equilibrium_with": ["the phases into which the crystal would decompose, in its place", "elemental Ge", "elemental Zn", "solid AlN from the Materials Project", "solid ZnGeN₂ from the Materials Project"]}}, "structure": {"cell": {"a": 4.462, "c": 8.725}, "sites": [["Zn", "2a", 0, 0, 0], ["Al", "4d", 0, 0.5, 0.25], ["Ge", "2b", 0, 0, 0.5], ["N", "8i", 0.2334, 0.2334, 0.3693]], "relaxed_in": "r²SCAN", "starting_structure": "a calculated one from the Alexandria database"}, "ground_state": {"method": "r²SCAN", "program": "our DFT code", "energy_above_hull_meV_per_atom": 9, "magnetic_order": "none"}, "notes_on_the_results": {"notes": ["Aligned by the mean electrostatic potential, HSE06's valence-band top lies 0.66 eV below r²SCAN's, and its conduction-band bottom 0.15 eV above r²SCAN's, whose gap is 3.41 eV with the supercell's settings. Unless it is said below, a deep level stays put while those edges move, so its depth changes by that edge's shift.", "The formation energies and levels are from single points in our DFT code with r²SCAN, at the same k-point, on the structures that VASP relaxed: the perfect cell's and the defect's at charges of +1 and −1. The elements' energies are our DFT code's too, as the chemical potentials are. The structures, the spins, the orbitals that decide which states count and the band masses are VASP's. So are r²SCAN's own gap and band edges above.", "The level (+1/0) is shallow: no deeper state of its electron was found by a search that began in PBEsol, and a hydrogen-like model with a calculated band mass of 0.28 free-electron masses binds it by roughly 0.049 eV.", "At a charge of +1, it has 4 N at 1.89 Å, where Al had 4 N at 1.89 Å.", "By these energies the crystal can't form from N₂ at 1000 K and 1 bar (−1.03 eV for N), so, of the growths that its competing phases allow, the one that needs the least of that gas is taken, whether or not it is the best. These energies put the crystal 9 meV per atom above its competing phases of other formulas, which is within the functional's error, so it is taken as level with them, which narrows the chemical potentials' range or fixes them.", "With the Fermi level at the valence-band top, the formation energy is 6.97 eV at a charge of −1. By these runs that charge is never stable, and in a larger cell the defect may not keep it.", "With the Fermi level less than 2.10 eV above the valence-band top its energy is below zero, so it would form until it had pushed the Fermi level back.", "Only the nearest neighbours are listed, so longer bonds may be left out. HSE06 often makes so wide a gap too narrow, by a few tenths of an eV or, in the widest, by over 2 eV, so levels may lie further from one edge or both than is given, and one just inside the true gap may be missed. The edges' error also passes into the formation energies of charged states, and of those with a shallow or localised carrier."]}, "run_times": {"this_property": ["Our DFT code, r²SCAN single point, 4 runs: from 6 s (8 atoms, 5×5×5 k-mesh) to 59 s (80 atoms, 1 k-point, charged cell) on 4 vCPUs (Intel Xeon), summing to 1.9 min.", "Our DFT code, HSE06 single point (8 atoms, 75 k-points): 10 s on 16 vCPUs (AMD EPYC).", "Our DFT code, r²SCAN single point with band energies (8 atoms, 245 k-points, bands at 4 k-points): 5 s on 4 vCPUs (Intel Xeon 6975P-C).", "Our DFT code, r²SCAN DFPT Γ-point phonons, permittivity and Born charges with their ground state (8 atoms, 5×5×5 k-mesh, further k-points of its own for the field's response): 36 s on 4 vCPUs (Intel Xeon Platinum 8375C).", "pydefect, finite-size charge corrections, 12 runs: 1 to 3 s each on 4 vCPUs (AMD EPYC), summing to 25 s.", "Its runs, timed or not, include those on the perfect crystal, and any on an element, but not those behind its hull of competing phases."]}}